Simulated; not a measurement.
{"formula": "Cu2GaAlSe2S2", "space_group": "C2", "property": "point defect", "of": {"defect": "Mg on Al's site"}, "method": {"name": "HSE06 supercell at one k-point, with the atoms held where r²SCAN left them after a search in PBEsol, and corrected for its size", "program": "VASP 6.6.1, with our DFT code for the band gap and the permittivities, and pydefect 0.10.1 for the correction"}, "notes": ["Charges from +1 to −1 were calculated, in a supercell of 48 atoms whose images lie 10.2 Å apart. There, at one mean-value k-point, away from Γ, VASP relaxed eight defect structures with PBEsol, and then, with r²SCAN, the best at each charge that the defect held. A relaxation stops, often at its first step in the second functional, once it is predicted to gain under 4 meV more in the first or 8 meV in the second, and that gain is counted. One that runs out of steps may have up to 50 meV left. The size correction (after Kumagai and Oba) uses a static permittivity of 9.2 to 9.9 by axis.", "Only the nearest neighbours are listed, so longer bonds may be left out.", "A shallow level's depth isn't the hybrid's own, since the model takes its mass and permittivity from the study in r²SCAN.", "The remaining notes are on the crystal's structure and ground state.", "r²SCAN puts Cu's and Ag's filled d levels too high, so such a compound's gap is typically 0.6 to 1.1 eV too narrow, and can close."], "caution": "Some of these results are doubtful; see the notes after them.", "values": {"host_band_gap_eV": 2.17, "stable_charges": [0, -1], "transition_levels": [{"charges": "0/-1", "above_valence_band_eV": 0.1, "below_conduction_band_eV": 2.07, "kind": "shallow acceptor"}]}, "structure": {"cell": {"a": 7.705, "b": 10.788, "c": 5.462, "beta": 135.1}, "sites": [["Cu", "2a", 0, 0, 0], ["Cu", "2b", 0, 0.2795, 0.5], ["Ga", "2a", 0, 0.5131, 0], ["Al", "2b", 0, 0.7711, 0.5], ["Se", "4c", 0.2442, 0.1417, 0.9971], ["S", "4c", 0.249, 0.8897, 0.5072]], "relaxed_in": "r²SCAN", "starting_structure": "a calculated one from the Materials Project"}, "ground_state": {"method": "r²SCAN", "program": "our DFT code", "energy_above_hull_meV_per_atom": 30, "magnetic_order": "none"}, "notes_on_the_results": {"notes": ["VASP then ran HSE06 on two of the defect's structures and on the perfect cell, with the atoms held. Those are the states that were stable in r²SCAN or might become so, and the hybrid hasn't tested any other charge. The valence-band top is the perfect cell's highest level, moved by r²SCAN's step from its k-point to the true top, and the gap of 2.2 eV is HSE06's by our DFT code.", "As the Fermi level rises through the gap, the defect's charge goes from 0 to −1. (0/−1) is shallow: no deeper state of its hole was found, and a hydrogen-like model with a calculated band mass of 0.65 free-electron masses binds it by roughly 0.098 eV. No positive state was found to be stable in the gap.", "Counting from the valence-band top, the study from r²SCAN's energies, in the same gap, has (0/−1) shallow, about 0.098 eV from the valence-band top by a hydrogen-like model.", "At a charge of −1, it has 2 S at 2.40 Å and 2 Se at 2.50 Å, where Al had 2 S at 2.28 Å and 2 Se at 2.39 Å.", "In HSE06 some of the charge is in a band at a charge of 0, so that state is left out.", "These further numbers aren't settled. A state at a charge of 0 isn't counted, since some of the charge is in a band. If it is counted, then by HSE06's own states, at 0 and −1, (0/−1) lies 0.25 eV above the valence-band top. The energy of so spread a hole depends on the cell. At its one k-point, the perfect crystal's highest filled level lies 0.14 eV below the valence-band top, and the hole gains up to 0.14 eV by exchange with itself."], "on_the_method": {"known_error": "Only two deep acceptors' levels were checked, which were 0.06 and 0.13 eV deeper than measured."}}, "run_times": {"this_property": ["Our DFT code, r²SCAN single point (8 atoms, 75 k-points): 11 s on 4 vCPUs (Intel Xeon 6975P-C).", "Our DFT code, HSE06 single point with band energies (8 atoms, 112 k-points, bands at 3 k-points): 2.0 min on 16 vCPUs (AMD EPYC).", "Our DFT code, r²SCAN single point with band energies (8 atoms, 128 k-points, bands at 4 k-points): 14 s on 4 vCPUs (AMD EPYC).", "Our DFT code, r²SCAN DFPT Γ-point phonons, permittivity and Born charges with their ground state (8 atoms, 128 k-points, further k-points of its own for the field's response): 93 s on 16 vCPUs (AMD EPYC).", "pydefect, finite-size charge corrections, 8 runs: 2 to 3 s each on 4 vCPUs (AMD EPYC), summing to 22 s.", "Its runs, timed or not, include those on the perfect crystal, and the semilocal search for the defect's structures."]}}